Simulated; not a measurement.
{"material": "Ruddlesden–Popper Sr₅Ti₄O₁₃ with 2 La for Sr and 2 Sc for Ti in 2 formula units, in the lowest arrangement found, stress-free", "wanted": "its permittivity, soft modes and gap, as a capacitor's dielectric", "series": ["Ruddlesden–Popper Sr₅Ti₄O₁₃ with 2 La for Sr and 2 M for Ti in 2 formula units, in the lowest arrangement found, stress-free: M changes", "Ruddlesden–Popper Sr₅Ti₄O₁₃ with 2 La for Sr in 2 formula units, made neutral, in the lowest arrangement found, stress-free: what makes it neutral changes", "Ruddlesden–Popper Sr₅Ti₄O₁₃ with n times 1 La for Sr and 1 Sc for Ti, in the lowest arrangement found, stress-free: the share changes"], "method": "Plane-wave PAW DFT in VASP 6.6.1 (a patched build, r10), at 0 K and without spin, in a neutral periodic cell, Sr₈La₂Ti₆Sc₂O₂₆. It has a cutoff of 600 eV, mostly the GW potentials, a correction for Pulay stress, and 16 k-points, moved a quarter of a step off Γ. The learned potential PET-MAD relaxed all 330 distinct arrangements of the added and missing atoms. It then searched for distortions from 222 shaken starts, and PBEsol relaxed its lowest 6 minima and went on from the lowest. The arrangements had two searches, of which the second and longer favoured symmetric ones, and replaced the first only if PBEsol put it 3 meV per formula unit lower. As the cell repeats, its added La and Sc atoms form endless sheets of sites under 4 Å apart. Each functional relaxed the atoms and the lattice itself, and went on downhill wherever a vibration at Γ was unstable, alone or with a strain, whose stiffness was taken from the learned potential. So only distortions with this cell's period were tried. PBEsol then relaxed the cell again from forms in which some or all of its oppositely polarised chains of octahedra were made parallel. None ended in another form of this phase that was clearly lower. Force constants are by central differences: along all 129 directions in PBEsol, and along the soft and polar ones (26 in r²SCAN+rVV10 and 27 in the LDA) in the others, with PBEsol's between the rest. Optical permittivities and Born charges are by perturbation theory, which VASP doesn't have for meta-GGAs. So each permittivity that is labelled r²SCAN+rVV10 has that functional's structure and forces, but PBEsol's optical part and Born charges on that structure. For fields of 1 MV/cm, the atoms are relaxed at fixed strain under the field's forces on their zero-field Born charges, with the symmetry that the field leaves. Gaps are on a finer mesh through Γ. A hybrid's is for the r²SCAN+rVV10 structure, as PBEsol's gap there plus the hybrid's change from it on a coarse mesh. The dielectric-dependent hybrid is PBE0 with its share of exact exchange set to 1 over PBEsol's mean optical permittivity there.", "definitions": "Permittivities are relative and at fixed strain, for one domain with classical ions at 0 K, and have no part from moving walls, hopping defects or carriers. a, b and c are the conventional axes of the ideal Ruddlesden–Popper structure, as this cell deforms them. Where it shears them, values along a, b and c are along the three perpendicular directions that lie nearest to them. A mean is a third of the trace. A numerical range is for every force constant being 0.1 eV/Å² stiffer or softer, and a permittivity is given as over a value where a direction that carries a dipole is too flat to resolve. The permittivity between two fields is the change in electric displacement over the change in field, each applied to the relaxed cell. An axis's soft mode is the lowest transverse vibration that gives at least a tenth of the ions' permittivity along it, or else the one that gives most. Where several give about a tenth, a slight change in the forces can change which that is. A negative frequency is an imaginary one. A polar distortion is one that allows a polarisation which the ions on their ideal sites wouldn't, and may be only a dopant's off-centring. Shifts are from the nearest ideal sites, less the anions' mean shift. Their polarisation has no part from the electrons, and includes that of the atoms that move around a dopant or vacancy, which isn't ferroelectricity. Space groups hold within 0.012 Å, and coordinations are Hoppe's effective ones. A cell's framework is the bonds of the cations on Ti's sites, up to 1.3 times each one's mean length. The cell counts as its phase while it keeps most of the ideal framework's bonds, gains few others, and keeps roughly its shape, so it may be tilted, distorted, or rebuilt around a dopant.", "known_errors": ["Against measurements, where the first method is judged by marks that were set beforehand. In these checks alone, a cell with any polar distortion counts as having a 1/ε of 0, since none of the measured crystals is ferroelectric.", "1/ε of titanates and KTaO₃ at room temperature, in r²SCAN+rVV10, PBEsol and the LDA: 5 values are off by a mean 46%, 61% and 32%, or with signs −43%, −61% and −12% (mark 20%). That misses. Scored again afterwards, with each polar cell's own permittivity: 5 values are off by a mean 36%, 42% and 32%, or with signs −33%, −41% and −12%.", "1/ε of rutile, titanates and BaZrO₃ under 50 K, in r²SCAN+rVV10, PBEsol and the LDA: 6 values are off by a mean 32%, 49% and 31%, or with signs −27%, −49% and −2.7% (mark 20%). That misses.", "1/ε between undoped oxides or their axes, in r²SCAN+rVV10, PBEsol and the LDA: 20 changes are off by 23%, 24% and 26% of their mean size (mark 50%); the sign is right in 20, 20 and 20 of 20 (mark 80%). That passes. Scored again afterwards, with each polar cell's own permittivity: 20 changes are off by 24%, 26% and 26% of their mean size; the sign is right in 20, 19 and 20 of 20.", "1/ε with doping or alloying, in rutile, perovskites and MgO, where Al in rutile has only a sign, in r²SCAN+rVV10, PBEsol and the LDA: 7 changes are off by 132%, 122% and 136% of their mean size (mark 50%); the sign is right in 8, 5 and 7 of 10 (mark 80%). That misses. Scored again afterwards, with each polar cell's own permittivity: 7 changes are off by 62%, 72% and 63% of their mean size; the sign is right in 8, 6 and 7 of 10.", "Whether a crystal, alloy or strained film is ferroelectric when cold, in r²SCAN+rVV10, PBEsol and the LDA: it's right in 17, 15 and 17 of 19 (mark 80%). That passes.", "SrTiO₃'s permittivity between ±1 MV/cm at room temperature, from a fit that is probably extrapolated, and which of two directions in rutile a field lowers more, in r²SCAN+rVV10, PBEsol and the LDA: 1 value is off by 39%, 54% and 17%, or with signs 39%, 54% and 17% (mark 30%); the sign is right in 1, 1 and 1 of 1 (mark 100%). That misses.", "Undoped oxides' soft modes at room temperature, in r²SCAN+rVV10, PBEsol and the LDA: 11 values are off by a mean 17%, 27% and 15%, or with signs −14%, −27% and −9% (mark 15%). That misses.", "Undoped oxides' lattice constants at room temperature, in r²SCAN+rVV10, PBEsol and the LDA: 12 values are off by a mean 0.2%, 0.3% and 1.2%, or with signs −0.2%, −0.3% and −1.2% (mark 0.5%). That passes.", "Undoped oxides' optical permittivity, which for the first method is PBEsol's on its structure, in r²SCAN+rVV10, PBEsol and the LDA: 7 values are off by a mean 15%, 16% and 15%, or with signs 15%, 16% and 15% (mark 10%). That misses.", "Undoped oxides' gaps, mostly optical ones, in HSE06, the dielectric-dependent hybrid, r²SCAN+rVV10, PBEsol and the LDA: 18 values are off by a mean 8%, 6%, 29%, 42% and 40%, or with signs −2.6%, 3.0%, −29%, −42% and −40% (mark 10%); 11 changes are off by 38%, 20%, 38%, 48% and 43% of their mean size (mark 50%); the sign is right in 10, 11, 10, 9 and 10 of 11 (mark 80%). That passes.", "A ferroelectric cell's permittivity is that of one frozen domain. So a dopant or strain that makes it more polar can lower it here, and yet raise it at room temperature, by bringing the Curie point nearer. No such permittivity has a check against measurements.", "A finer k-mesh moved a soft mode's force constant by up to 0.1 eV/Å² in rutile, anatase and SrTiO₃, which is about 3% of a permittivity of 100, and 30% of one of 1,000. Equivalent axes can differ by as much. Four cases were repeated whole on finer meshes, which moved their gaps by under 1%.", "In the first 63 repeats in Quantum ESPRESSO, with other potentials, PBEsol's 1/ε differed by a median 3%. Soft crystals differed more: KTaO₃'s permittivity was about 330 here and 2,500 there, and BaO's 109 and 75.", "A doped cell is one arrangement, and not an average over them. So the arrangement, and the cell's shape, can decide the sign of a change, and of a trend with the share.", "The learned potential slightly favours polar forms. Of the first 135 cells that were searched again from another seed, two ended lower, by 1 and 4 meV per formula unit. "], "static_permittivity_along_a_b_c": {"r²SCAN+rVV10": [130, 104, 30.7], "PBEsol": [145, 97.3, 32.8], "LDA": [99.4, 88.3, 30.0]}, "mean_static_permittivity": {"r²SCAN+rVV10": 88.3, "PBEsol": 91.8, "LDA": 72.6}, "principal_static_permittivities": {"r²SCAN+rVV10": [30.5, 104, 130], "PBEsol": [32.4, 96.8, 146], "LDA": [29.7, 85.0, 103]}, "optical_permittivity_along_a_b_c": {"PBEsol on the r²SCAN+rVV10 structure": [5.47, 5.47, 5.35], "PBEsol": [5.45, 5.45, 5.33], "LDA": [5.48, 5.49, 5.36]}, "along a (the most polarisable axis in PBEsol)": {"static_permittivity's_numerical_range": {"r²SCAN+rVV10": [120, 142], "PBEsol": [132, 162], "LDA": [93.4, 107]}, "permittivity_between_fields_of_±1_MV_per_cm": {"r²SCAN+rVV10": 96.7, "PBEsol": 109, "LDA": 86.0}, "polarisation_gained_in_each_field_uC_per_cm2": {"r²SCAN+rVV10": [8.48, 8.48], "PBEsol": [9.54, 9.54], "LDA": [7.53, 7.53]}, "energy_stored_in_each_field_J_per_cm3": {"r²SCAN+rVV10": [3.67, 3.67], "PBEsol": [4.03, 4.03], "LDA": [3.5, 3.5]}}, "soft_mode_along_a_b_c_per_cm": {"r²SCAN+rVV10": [61, 122, 191], "PBEsol": [59, 120, 185], "LDA": [109, 109, 193]}, "its_share_of_the_ions'_permittivity": {"r²SCAN+rVV10": [0.14, 0.52, 0.19], "PBEsol": [0.19, 0.28, 0.14], "LDA": [0.16, 0.13, 0.15]}, "the_cell's_lowest_and_highest_optical_vibration_per_cm": {"PBEsol": [39, 792]}, "gap_eV": {"r²SCAN+rVV10": 2.41, "PBEsol": 2.0, "LDA": 1.93, "HSE06": 3.57, "dielectric-dependent hybrid": 3.67}, "dielectric-dependent_hybrid's_share_of_exact_exchange": 0.184, "space_group": {"r²SCAN+rVV10": "P-1", "PBEsol": "P-1", "LDA": "P-1"}, "a_b_c_A": {"r²SCAN+rVV10": [3.914, 3.919, 36.34], "PBEsol": [3.908, 3.917, 36.186], "LDA": [3.869, 3.876, 35.897]}, "angles_deg": {"r²SCAN+rVV10": [90.2, 89.9, 90.0], "PBEsol": [90.2, 89.8, 89.9], "LDA": [90.2, 89.8, 89.9]}, "volume_per_formula_unit_A3": {"r²SCAN+rVV10": 278.68, "PBEsol": 276.92, "LDA": 269.2}, "mean_polar_shift_of_Ti_along_a_b_c_A": {"r²SCAN+rVV10": [0.0, 0.0, 0.0], "PBEsol": [0.0, 0.0, 0.0], "LDA": [0.0, 0.0, 0.0]}, "mean_angle_at_the_anions_that_join_octahedra_deg": {"r²SCAN+rVV10": 167.5, "PBEsol": 166.0, "LDA": 166.3}, "what_explains_them_in_r²SCAN+rVV10": {"by_element": {"Sr": {"mean_bond_A": 2.696, "shortest_bond_A": 2.464, "coordination": 9.5, "largest_shift_A": 0.11, "mean_PBEsol_born_charge_along_a_b_c_e": [2.44, 2.45, 2.78]}, "La": {"mean_bond_A": 2.598, "shortest_bond_A": 2.424, "coordination": 8.5, "largest_shift_A": 0.03, "mean_PBEsol_born_charge_along_a_b_c_e": [4.08, 4.2, 4.01]}, "Ti": {"mean_bond_A": 1.955, "shortest_bond_A": 1.922, "coordination": 5.9, "largest_shift_A": 0.12, "mean_PBEsol_born_charge_along_a_b_c_e": [6.64, 6.6, 5.9]}, "Sc": {"mean_bond_A": 2.065, "shortest_bond_A": 2.043, "coordination": 6.0, "largest_shift_A": 0.06, "mean_PBEsol_born_charge_along_a_b_c_e": [4.66, 4.65, 4.5]}, "O": {"largest_shift_A": 0.45, "mean_PBEsol_born_charge_along_a_b_c_e": [-2.96, -2.96, -2.87]}}, "framework's_bonds": {"ideal": 48, "lost": 0, "new": 0}, "valence_edge": {"over_the_mean_potential_at_the_oxygen_cores_eV": 121.88, "elements'_shares": {"O": 0.96}}, "conduction_edge": {"over_the_mean_potential_at_the_oxygen_cores_eV": 124.29, "elements'_shares": {"Ti": 0.95}}}, "changes": {"from": "Ruddlesden–Popper Sr₅Ti₄O₁₃, stress-free", "1000 over the mean static permittivity": {"r²SCAN+rVV10": 8.8, "PBEsol": 9.8, "LDA": 9.0, "methods_agree_on_the_sign": "yes"}, "the permittivity between fields of ±1 MV/cm along the most polarisable axis": {"r²SCAN+rVV10": -70.3, "PBEsol": -82.0, "LDA": -64.0, "methods_agree_on_the_sign": "yes"}, "the gap, in eV": {"r²SCAN+rVV10": 0.16, "PBEsol": 0.16, "LDA": 0.09, "HSE06": 0.19, "dielectric-dependent hybrid": 0.28, "methods_agree_on_the_sign": "yes"}}, "r²SCAN+rVV10_structure": {"cell_A": [[3.916, 3.92, -0.001], [3.912, -3.917, 0.01], [-1.978, -1.935, -18.169]], "fractional_positions": {"Sr": "0.2169 0.4960 0.4268; 0.1120 0.4930 0.2214; 0.7114 0.9988 0.4266; 0.2831 0.0040 0.5732; 0.6140 0.9921 0.2220; 0.3880 0.0070 0.7786; 0.7886 0.5012 0.5734; 0.8860 0.5079 0.7780", "La": "0.0050 0.4966 0.0002; 0.4950 0.0034 0.9998", "Ti": "0.3338 0.5059 0.6701; 0.1662 0.9941 0.3299; 0.8317 0.0046 0.6686; 0.9453 0.0039 0.8872; 0.6683 0.4954 0.3314; 0.5547 0.4961 0.1128", "Sc": "0.4436 0.5020 0.8882; 0.0564 0.9980 0.1118", "O": "0.0889 0.2471 0.6750; 0.0832 0.7483 0.6731; 0.1304 0.2976 0.8856; 0.2386 0.8118 0.8903; 0.2706 0.4953 0.5623; 0.4076 0.5056 0.7759; 0.4111 0.2529 0.3250; 0.5893 0.2524 0.6693; 0.3696 0.2024 0.1144; 0.6551 0.1930 0.8966; 0.2294 0.0047 0.4377; 0.7933 0.0018 0.5627; 0.0924 0.9944 0.2241; 0.8728 0.9910 0.7809; 0.0315 0.0181 0.9975; 0.4168 0.7517 0.3269; 0.5812 0.7548 0.6672; 0.2614 0.6882 0.1097; 0.7569 0.7115 0.9013; 0.9188 0.7452 0.3328; 0.9107 0.2476 0.3307; 0.7431 0.7885 0.0987; 0.8449 0.3070 0.1034; 0.7067 0.4982 0.4373; 0.6272 0.5090 0.2191; 0.4685 0.4819 0.0025"}}, "run_times": ["a search with the learned potential PET-MAD (44 atoms): 431 s on 16 vCPUs (Intel Xeon).", "a search with the learned potential PET-MAD (44 atoms): 707 s on 32 vCPUs (AMD EPYC).", "PBEsol relaxation in VASP, 11 runs (44 atoms): 843 to 1,886 s each on 32 vCPUs (AMD EPYC, Intel Xeon).", "PBEsol forces on displaced atoms in VASP, 23 runs (44 atoms): 1,190 to 2,676 s each on 32 vCPUs (AMD EPYC, Intel Xeon).", "r²SCAN+rVV10 relaxation in VASP, 2 runs (44 atoms): 2,953 to 3,444 s each on 32 vCPUs (AMD EPYC, Intel Xeon).", "PBEsol permittivity and Born charges by perturbation theory in VASP, 2 runs (44 atoms): 4,368 to 7,741 s each on 32 vCPUs (AMD EPYC, Intel Xeon).", "r²SCAN+rVV10 forces on displaced atoms in VASP, 16 runs (44 atoms): 954 to 2,565 s each on 32 vCPUs (AMD EPYC, Intel Xeon).", "r²SCAN+rVV10 relaxation under constant forces in VASP, 2 runs (44 atoms): 3,033 to 4,109 s each on 32 vCPUs (AMD EPYC).", "PBEsol relaxation under constant forces in VASP, 2 runs (44 atoms): 826 to 1,296 s each on 32 vCPUs (AMD EPYC).", "LDA relaxation in VASP, 2 runs (44 atoms): 934 to 1,328 s each on 32 vCPUs (AMD EPYC).", "LDA forces on displaced atoms in VASP, 6 runs (44 atoms): 947 to 2,197 s each on 32 vCPUs (AMD EPYC, Intel Xeon).", "LDA permittivity and Born charges by perturbation theory in VASP (44 atoms): 7,335 s on 32 vCPUs (Intel Xeon).", "LDA relaxation under constant forces in VASP (44 atoms): 852 s on 32 vCPUs (Intel Xeon).", "r²SCAN+rVV10 levels on a fine mesh in VASP (44 atoms): 748 s on 32 vCPUs (Intel Xeon).", "PBEsol levels on a fine mesh in VASP, 2 runs (44 atoms): 374 to 602 s each on 32 vCPUs (Intel Xeon).", "LDA levels on a fine mesh in VASP (44 atoms): 453 s on 32 vCPUs (AMD EPYC).", "HSE06 single point in VASP (44 atoms): 2,846 s on 32 vCPUs (Intel Xeon).", "dielectric-dependent hybrid single point in VASP (44 atoms): 2,751 s on 32 vCPUs (AMD EPYC)."]}